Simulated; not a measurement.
{"formula": "MgRuIr2Ga4", "space_group": "R-3m", "property": "Bader charges", "method": {"name": "r²SCAN, with Bader's analysis of the density", "program": "our DFT code", "known_error": "In our tests on over 100 crystals, our DFT code's and VASP's mean charges of an element differed by 0.01 e in the median, and by about 0.3 e at most, in perchlorates, where our DFT code's match a calculation with all the electrons."}, "notes": ["Sites are numbered by element in the order of the structure's list, and are given only where an element's atoms differ by 0.05 e or more.", "A Bader charge is not an oxidation state: in a salt it's usually smaller, and in an alloy it also counts how the atoms share the space.", "Our own script averages the atoms' charges, and gives any maximum of the density on a bond between two like atoms of a non-metal or metalloid to those atoms.", "Electrons between the atoms, as in an electride, count as an atom's unless the density has a maximum there.", "The values leave out spin–orbit coupling."], "values": {"mean_charges_e": {"Mg": 1.64, "Ru": -0.47, "Ir": -1.54, "Ga": 0.48}, "charges_of_unlike_sites_e": {"Ga1": 0.58, "Ga2": 0.37}, "mean_basin_volumes_Å3": {"Mg": 5.1, "Ru": 16.1, "Ir": 22.0, "Ga": 12.2}}, "structure": {"cell": {"a": 4.296, "c": 21.36}, "sites": [["Mg", "3a", 0, 0, 0], ["Ru", "3b", 0, 0, 0.5], ["Ir", "6c", 0, 0, 0.2536], ["Ga", "6c", 0, 0, 0.1305], ["Ga", "6c", 0, 0, 0.3795]], "relaxed_in": "r²SCAN", "starting_structure": "a calculated one from the Alexandria database"}, "ground_state": {"method": "r²SCAN", "program": "our DFT code", "energy_above_hull_meV_per_atom": 105, "magnetic_order": "none"}, "run_times": {"this_property": ["Our DFT code, r²SCAN single point with Bader charges (8 atoms, 864 k-points): 29 s on 4 vCPUs (Intel Xeon)."]}}